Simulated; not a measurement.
{"formula": "Mn2Pd5Au", "space_group": "Pbam", "property": "plasma frequency and Fermi velocity", "method": {"name": "r²SCAN", "program": "The DFT code and BoltzTraP2 26.3.1", "known_error": "In our tests on 28 metals, its plasma frequencies missed the measured ones by 13% in the median and were mostly too high, most of all in the magnets Fe and FeSn, at 1.7 and 2.6 times the measured."}, "notes": ["BoltzTraP2 interpolated the bands from 6936 irreducible k-points. The sums over the Fermi surface are at 300 K, without spin–orbit coupling. The plasma frequency is Drude's, unscreened. All electrons are taken to have one mean free path λ, which isn't calculated. Correlations that make electrons heavier are left out.", "These are the figures of the magnetic order that is given, and can change much with that order.", "The remaining notes are on the crystal's structure and ground state.", "r²SCAN can give a metal moments that are too large, or that the real one lacks, and can choose the wrong order."], "values": {"plasma_frequency_eV": 5.26, "rms_fermi_velocity_1e5_m_per_s": 5.1, "resistivity_times_mean_free_path_1e-16_ohm_m2": 11.4, "lowest_plasma_frequency_eV": 5.2, "highest_plasma_frequency_eV": 5.35, "resistivity_times_mean_free_path_along_best_axis_1e-16_ohm_m2": 10.8, "resistivity_times_mean_free_path_along_worst_axis_1e-16_ohm_m2": 12.4, "spin_polarisation_of_current_percent": 37}, "structure": {"cell": {"a": 5.546, "b": 11.101, "c": 3.94}, "sites": [["Mn", "4g", 0.2413, 0.1281, 0], ["Pd", "2b", 0, 0, 0.5], ["Pd", "4g", 0.2513, 0.8743, 0], ["Pd", "4h", 0.005, 0.7503, 0.5], ["Au", "2d", 0, 0.5, 0.5]], "relaxed_in": "r²SCAN", "starting_structure": "a calculated one from the Open Quantum Materials Database"}, "ground_state": {"method": "r²SCAN", "program": "dft", "energy_above_hull_meV_per_atom": 5, "magnetic_order": "ferromagnetic"}, "notes_on_the_results": {"notes": ["The plasma frequency is 5.35 eV along a, 5.22 along b and 5.20 along c, with a root mean square of 5.26.", "The resistivity times λ is 10.8 × 10⁻¹⁶ Ω m² along a, 11.3 along c and 12.4 along b, with a harmonic mean of 11.4.", "The mean plasma frequency is 4.34 eV for the majority spin and 2.96 eV for the minority spin, which add in squares. In these sums the two spins have 0.20 and 0.41 states per eV and atom, with root-mean-square velocities of 7.32 and 3.51 × 10⁵ m/s. With one relaxation time, the current's spin polarisation is 37%, in favour of the majority spin."]}, "run_times": {"this_property": ["r²SCAN single point with band energies, 59 runs (16 atoms, 448 k-points, spin-polarised): from 44 s (bands at 203 k-points) to 3.6 min (bands at 237 k-points) on 16 vCPUs, summing to 1.9 h.", "BoltzTraP2, band interpolation and Boltzmann transport, 5 runs (16 atoms): from 17 s (22 bands, 159 irreducible k-points) to 87 s (21 bands, 2,608 irreducible k-points) on 4 vCPUs (AMD EPYC), summing to 3.0 min.", "BoltzTraP2, band interpolation and Boltzmann transport (16 atoms, 22 bands, 6,936 irreducible k-points): 3.8 min on 32 vCPUs (Intel Xeon).", "Together these used 32 vCPU-hours."]}}